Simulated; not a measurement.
{"formula": "Bi2TeS2", "space_group": "R3m", "property": "Seebeck coefficient against doping and temperature", "of": {"carriers": "holes"}, "method": {"name": "Boltzmann equation at a constant relaxation time, on r²SCAN's bands with spin–orbit coupling and without rVV10", "program": "The DFT code and BoltzTraP2 26.3.1", "known_error": "In our tests on 18 doped crystals with gaps under 1 eV in r²SCAN, it missed 76 measured coefficients by 24 μV/K in the median, and nine in ten by under 100. Our checks add no k-points between the lines that a note describes, so a value can occasionally be off by several times what they show, above all where many bands cross near an edge, as in a supercell."}, "notes": ["The undoped values hang on the gap, and the coefficient above all on the assumption that electrons and holes have the same relaxation time.", "Each mass is that of one parabolic band with as many holes and the same conductivity or Seebeck coefficient. Those are of the holes alone, and count the undoped crystal's own among them.", "The values without an axis are for grains of all orientations side by side.", "While one sign of carrier conducts, the coefficient depends on how the relaxation time changes with energy, and not on its length. The second set of values has scattering in proportion to the density of states, which in doped crystals missed measurements by more, nearly always falling short, and sometimes had the wrong sign.", "Doping only moves the Fermi level in the static crystal's bands, which is crude at 10²¹ per cm³. Phonon drag and polarons are left out, and whether the crystal can be so doped or so heated isn't calculated.", "The remaining notes are on the crystal's structure and ground state.", "The ground state's two gaps alone don't show whether spin–orbit coupling has inverted the bands.", "Without spin–orbit coupling, the gap in r²SCAN+rVV10 of a compound of Pb, Bi or Po can be far wider than the real one, as it is in PbTe and Bi₂Te₃.", "With spin–orbit coupling a gap in r²SCAN+rVV10 is usually too narrow, unless the bands are inverted, so it needn't be nearer the real one than the gap without."], "caution": "Some of these results are doubtful; see the notes after them.", "values": {"net_doping_per_cm3": [1e+18, 1e+19, 1e+20, 1e+21], "seebeck_coefficient_microvolt_per_K": {"300 K": [407, 266, 155, 57], "600 K": [-34, 251, 247, 110], "900 K": [-40, 32, 274, 156]}, "seebeck_coefficient_with_scattering_by_density_of_states_microvolt_per_K": {"300 K": [244, 142, 24, 27], "600 K": [-198, -107, 95, 49], "900 K": [-144, -149, -14, 67]}, "seebeck_coefficient_by_axis_microvolt_per_K": {"a": {"300 K": [409, 269, 155, 52], "600 K": [-45, 242, 242, 104], "900 K": [-61, 8, 262, 148]}, "c": {"300 K": [395, 252, 157, 78], "600 K": [null, 299, 274, 137], "900 K": [114, 186, 329, 187]}}, "conductivity_over_relaxation_time_1e18_per_ohm_m_s": {"300 K": [0.053, 0.47, 3.8, 27], "600 K": [0.41, 0.49, 3.3, 27], "900 K": [1.5, 1.5, 3.2, 26]}, "conductivity_over_relaxation_time_by_axis_1e18_per_ohm_m_s": {"a": {"300 K": [0.067, 0.6, 4.9, 33], "600 K": [0.53, 0.62, 4.1, 32], "900 K": [2.0, 1.9, 3.9, 31]}, "c": {"300 K": [0.025, 0.22, 1.6, 16], "600 K": [0.17, 0.22, 1.5, 16], "900 K": [0.56, 0.58, 1.7, 17]}}, "undoped_seebeck_coefficient_microvolt_per_K": {"300 K": -142, "600 K": -73, "900 K": -47}, "undoped_seebeck_coefficient_with_scattering_by_density_of_states_microvolt_per_K": {"300 K": -322, "600 K": -197, "900 K": -144}, "undoped_seebeck_coefficient_by_axis_microvolt_per_K": {"a": {"300 K": -144, "600 K": -84, "900 K": -68}, "c": {"300 K": null, "600 K": null, "900 K": 106}}, "undoped_conductivity_over_relaxation_time_1e18_per_ohm_m_s": {"300 K": 0.021, "600 K": 0.43, "900 K": 1.6}, "undoped_conductivity_over_relaxation_time_by_axis_1e18_per_ohm_m_s": {"a": {"300 K": 0.026, "600 K": 0.55, "900 K": 2.1}, "c": {"300 K": 0.0093, "600 K": 0.17, "900 K": 0.56}}, "undoped_carriers_of_each_sign_per_cm3": {"300 K": 1.2e+17, "600 K": 3.4e+18, "900 K": 1.5e+19}, "fermi_level_below_the_valence_band_top_eV": {"300 K": [-0.06, 0.0, 0.08, 0.24], "600 K": [-0.14, -0.09, 0.03, 0.23], "900 K": [-0.19, -0.16, -0.03, 0.2]}, "conductivity_mass_in_electron_masses": {"300 K": [0.55, 0.59, 0.74, 1.0], "600 K": [0.8, 0.81, 0.86, 1.0], "900 K": [0.94, 0.94, 0.96, 1.1]}, "seebeck_mass_in_electron_masses": {"300 K": [0.68, 0.78, 1.4, 1.9], "600 K": [1.4, 1.4, 1.6, 2.0], "900 K": [1.8, 1.8, 1.8, 2.2]}, "highest_power_factor_over_relaxation_time_1e10_W_per_m_K2_s": {"300 K": 10, "600 K": 33, "900 K": 63}, "doping_at_that_power_factor_per_cm3": {"300 K": 2e+20, "600 K": 1e+21, "900 K": 1e+21}, "seebeck_coefficient_at_that_power_factor_microvolt_per_K": {"300 K": 123, "600 K": 110, "900 K": 156}, "gap_of_these_bands_eV": 0.21}, "structure": {"cell": {"a": 4.135, "c": 29.173}, "sites": [["Bi", "3a", 0, 0, 0], ["Bi", "3a", 0, 0, 0.2097], ["Te", "3a", 0, 0, 0.3957], ["S", "3a", 0, 0, 0.6035], ["S", "3a", 0, 0, 0.829]], "relaxed_in": "r²SCAN+rVV10", "starting_structure": "a calculated one, made by putting other elements into a structure from the Materials Project or the Crystallography Open Database and relaxing it with the learned potential PET-OMat"}, "ground_state": {"method": "r²SCAN+rVV10", "program": "dft", "energy_above_hull_meV_per_atom": 21, "magnetic_order": "none"}, "notes_on_the_results": {"notes": ["The undoped crystal's own electrons and holes change the coefficient by 10 μV/K or more up to 10¹⁸ per cm³ at 300 K, up to 10¹⁹ at 600 K and up to 10²⁰ at 900 K, and the second set's often at heavier doping and lower temperature too. Those values, of which some even have their sign reversed, hang on the gap, and on giving electrons and holes the same relaxation time. r²SCAN usually makes a gap too narrow. HSE06 gives these bands a gap of 0.31 eV.", "The bands have a gap of 0.21 eV, against a gap of 0.96 eV without spin–orbit coupling.", "Within 0.3 eV of their top, the valence bands have maxima at a point near k = (0.02, 0.01, 0.01) (one valley, with one spin) and at Γ (one valley, 0.29 eV lower). Here k is in the reciprocal axes of the conventional cell. Valleys with a barrier of under 15 meV between them count as one. Where the coupling parts the spins, a valley that is named for a point may lie beside it. Where two bands cross, the interpolation can make the crossing look like a valley.", "The sums count the calculated bands' states within 1.2 eV of the band edges, with BoltzTraP2's limit on the Fermi function's argument (fd._FD_XMAX) set to 60. For the second set, our script finds the mean squared velocity at each energy in bins of 0.005 meV, on up to eight randomly shifted k-meshes.", "BoltzTraP2 interpolated the bands from 1,207 k-points that symmetry leaves distinct, and misses further points near the edges by about 2 meV. The crystal's lattice planes lie up to 9.7 Å apart, so each k-point near a band edge was put on a line of 16 across the zone, at right angles to those planes. As a check, the sums were repeated with lines of half as many, and with a Fourier series that is smoother from one line to the next, and on a coarser mesh of the interpolated bands, each time with other random shifts. That changes the given tables of Seebeck coefficients and conductivities by 5% or less, with a coefficient's size taken as at least 86 μV/K and at most 500. Any that it changes by over 5%, or doesn't give, is null, as is an axis's coefficient wherever its conductivity is. So is any mass or power factor that rests on one, or itself changes by over 10%, or whose best doping isn't settled.", "The highest power factor is sought among the dopings of 10¹⁷ to 10²¹ per cm³ that give the coefficient the carriers' own sign, and leave the Fermi level within 0.5 eV of the gap. At 600 and 900 K it is still rising at one of those limits."]}, "run_times": {"this_property": ["r²SCAN single point, 2 runs (5 atoms): 4 s (100 k-points) and 9 s (338 k-points) on 4 vCPUs.", "r²SCAN single point with band energies, 2 runs (5 atoms, 200 k-points): 5 s (bands at 7 k-points) and 20 s (bands at 104 k-points) on 4 vCPUs (Intel Xeon).", "r²SCAN+SOC single point with band energies, 3 runs (5 atoms, 121 k-points): from 12 s (bands at 42 k-points) to 23 s (bands at 140 k-points) on 16 vCPUs (AMD EPYC), summing to 50 s.", "r²SCAN+SOC single point with band energies, 5 runs (5 atoms, 121 k-points): from 25 s (bands at 29 k-points) to 3.9 min (bands at 239 k-points) on 4 vCPUs, summing to 14 min.", "BoltzTraP2, band interpolation and Boltzmann transport, 4 runs (5 atoms, 10 bands): from 42 s to 87 s (both of those: 1,207 irreducible k-points) on 4 vCPUs (AMD EPYC), summing to 4.5 min.", "BoltzTraP2, band interpolation and search for valleys (5 atoms, 10 bands, 256 irreducible k-points): 18 s on 4 vCPUs (AMD EPYC).", "Together these used 90 vCPU-minutes."]}}